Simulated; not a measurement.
{"formula": "Y3NiPt8", "space_group": "Cm", "property": "Bader charges", "method": {"name": "r²SCAN, with Bader's analysis of the density", "program": "our DFT code", "known_error": "In our tests on over 100 crystals, our DFT code's and VASP's mean charges of an element differed by 0.01 e in the median, and by about 0.3 e at most, in perchlorates, where our DFT code's match a calculation with all the electrons."}, "notes": ["Sites are numbered by element in the order of the structure's list, and are given only where an element's atoms differ by 0.05 e or more.", "A Bader charge is not an oxidation state: in a salt it's usually smaller, and in an alloy it also counts how the atoms share the space.", "Our own script averages the atoms' charges, and gives any maximum of the density on a bond between two like atoms of a non-metal or metalloid to those atoms.", "Electrons between the atoms, as in an electride, count as an atom's unless the density has a maximum there.", "The values leave out spin–orbit coupling.", "The remaining notes are on the crystal's structure and ground state.", "r²SCAN can give a metal moments that are too large, or that the real one lacks, and can choose the wrong order."], "caution": "The crystal's structure or ground state is in some doubt; see the notes after the results.", "values": {"mean_charges_e": {"Y": 1.82, "Ni": 0.16, "Pt": -0.7}, "charges_of_unlike_sites_e": {"Pt1": -0.73, "Pt2": -0.58, "Pt3": -0.7, "Pt4": -0.76, "Pt5": -0.7, "Pt6": -0.72}, "mean_basin_volumes_Å3": {"Y": 14.4, "Ni": 14.9, "Pt": 19.9}}, "structure": {"cell": {"a": 9.355, "b": 5.323, "c": 9.233, "beta": 109.03}, "sites": [["Y", "2a", 0, 0, 0], ["Y", "2a", 0.1239, 0, 0.3931], ["Y", "2a", 0.5018, 0, 0.5658], ["Ni", "2a", 0.6855, 0, 0.9459], ["Pt", "2a", 0.0473, 0, 0.7075], ["Pt", "2a", 0.2972, 0, 0.9583], ["Pt", "2a", 0.5708, 0, 0.1846], ["Pt", "2a", 0.7977, 0, 0.4577], ["Pt", "4b", 0.2941, 0.2499, 0.7095], ["Pt", "4b", 0.3309, 0.2494, 0.2197]], "relaxed_in": "r²SCAN", "starting_structure": "a calculated one from the Alexandria database"}, "ground_state": {"method": "r²SCAN", "program": "our DFT code", "energy_above_hull_meV_per_atom": 86, "magnetic_order": "antiferromagnetic", "kind_of_order_is_decided_in_this_method": false}, "notes_on_the_results": {"notes": ["The remaining notes are on the crystal's structure and ground state.", "The crystal's relaxation began in space group R3m with 12 atoms in the primitive cell, and didn't keep that symmetry.", "The magnetic order is undecided, since the lowest states are too close to rank with confidence."]}, "run_times": {"this_property": ["Our DFT code, r²SCAN single point with Bader charges (24 atoms, 250 k-points, spin-polarised): 4.9 min on 16 vCPUs (Intel Xeon)."]}}